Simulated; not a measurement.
{"formula": "SrCdF4", "space_group": "I4_1/a", "property": "electric field gradients and quadrupole couplings", "method": {"name": "r²SCAN", "program": "dft", "known_error": "In our tests on 74 crystals, 83 quadrupole couplings of various elements lay typically 10% from the measured ones, and within 25% four times in five, though small ones can be far off."}, "notes": ["The gradients are for atoms at rest. Vzz is the tensor's principal value of largest size. A coupling is the size of eQVzz/h, for the isotope's tabulated quadrupole moment Q (Stone, IAEA, INDC(NDS)-0833, 2021).", "The remaining notes are on the crystal's structure and ground state.", "The gap of a halide in r²SCAN is typically 25 to 35% too narrow, by our tests."], "caution": "Some of these results are doubtful; see the notes after them.", "structure": {"origin_choice": 2, "cell": {"a": 5.603, "c": 11.125}, "sites": [["Sr", "4a", 0, 0.25, 0.125], ["Cd", "4b", 0, 0.25, 0.625], ["F", "16f", 0.2456, 0.0156, 0.7476]], "relaxed_in": "r²SCAN", "starting_structure": "a calculated one, made by putting other elements into a structure from the Materials Project or the Crystallography Open Database and relaxing it with the learned potential PET-OMat"}, "values": {"sites": {"Sr": {"Vzz_1e21_V_per_m2": 1.59, "asymmetry": 0.0, "Vzz_axis": "along c", "isotope": "87Sr", "quadrupole_coupling_size_MHz": 11.8, "highest_NQR_line_MHz": 1.96}, "Cd": {"Vzz_1e21_V_per_m2": -0.69, "asymmetry": 0.0}, "F": {"Vzz_1e21_V_per_m2": 3.27, "asymmetry": 0.82}}}, "ground_state": {"method": "r²SCAN", "program": "dft", "energy_above_hull_meV_per_atom": 22, "magnetic_order": "none"}, "notes_on_the_results": {"notes": ["Where the asymmetry is near 1, Vzz's sign and axis say little.", "The remaining notes are on the crystal's structure and ground state.", "The crystal's structure is within 0.1 Å of space group I4_1/amd."]}, "run_times": {"this_property": ["r²SCAN single point with electric field gradients (12 atoms, 245 k-points): 14 s on 4 vCPUs (Intel Xeon)."]}}